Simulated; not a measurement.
{"film": "NiAl", "face": "NiAl(110)", "precursor": "Ni(dmap)2", "co_reactants": ["AlH3(N(CH3)3)"], "abbreviations": {"Hdmap": "1-dimethylamino-2-propanol, C5H13NO", "dmap": "1-dimethylamino-2-propoxide, C5H12NO"}, "about": "A calculated cycle of thermal atomic layer deposition (ALD), in growth on one face of the film itself, so it says nothing of nucleation on another material. Its values are calculated, and use a measurement only where they say so. The precursor and the process may never have been tried, and volatility wasn't calculated. * marks an adsorbed species, (g) a gas and (s) a solid. Formulas show which atoms are joined, and no multiple bonds.", "caveat": "In rev-vdW-DF2's tests of this slab with Cl, CO and an adatom, a finer k-mesh than the energies' moved an energy of adsorption by up to 0.02 eV (1.2%), a wider cell (where the site was the same) by 0.01 eV (1.1%), and more held layers by 0.04 eV (2.9%), where the percentages are of those energies' mean size.", "series": ["Thermal ALD on NiAl(110) with AlH3(N(CH3)3), in which the metal's precursor changes", "Thermal ALD on NiAl(110) from Ni(dmap)2, in which the co-reactant changes", "Thermal ALD from Ni(dmap)2 and AlH3(N(CH3)3), in which the film or its face changes"], "conditions": "Ni(dmap)2 at 10 Pa for 2 s, then AlH3(N(CH3)3) at 100 Pa for 10 s, each followed by 5 s in vacuum.", "method": {"slab": "The slab was cut from the crystal at rev-vdW-DF2's lattice (a = 2.881 Å), and is 6.2 Å thick, with its lowest 50% of atoms held and Al and Ni outermost. In rev-vdW-DF2 it had the lowest surface energy of 8 endings of 5 low-index faces that aren't polar, each in its smallest cell, at chemical potentials midway between those of the film's equilibria with its two neighbouring solids.", "dft": "Plane-wave PAW DFT in our DFT code. Each adsorbed fragment and each step was calculated alone on a slab about 11 to 14 Å wide. Learned potentials proposed poses and paths, and rev-vdW-DF2 gave the structures and the adsorbates' harmonic vibrations. r²SCAN+rVV10, optB88-vdW and RPBE are single points on those. optB88-vdW is close kin to rev-vdW-DF2, so their agreement shows little. RPBE has no dispersion, and can leave a molecule unbound on those structures, which acts as a false barrier to its landing, so its kinetics means little for bulky precursors.", "network": "The steps were listed by rule: the loss of each ligand, the scissions of small fragments, chosen transfers of H and of ligands, and the ways to volatile products. A step outside that list may be faster. A metal complex or silane that any of our cycles doses is taken only in the pose in which it lands, even where a step makes it on the face. Some have a form that is lower by 0.2 to about 2 eV, so such a step can be far too slow. A larger ligand breaks down only by the one or two routes that a rough search with the learned potential PET-MAD found easiest, and takes H in one order. That choice matters: for one Ru precursor, adding other cycles' carbon fragments cut the growth 7 to 600 times, and the precursor's own deposition thousands of times. The co-reactant by itself runs on all this cycle's steps, which depend on the precursor's ligands, so its own deposit, and whether growth counts as self-limited, can differ greatly between cycles on one face.", "rates": "Harmonic transition-state theory, on the adsorbates' own modes less a saddle's lowest, with those under 50 cm⁻¹ raised to that, and ideal gases with their full entropy. There's no tunnelling, and equivalent paths count once. Diffusion and a molecule's landing in its adsorbed state are assumed to have no barrier. An atom joins or leaves a solid, with no barrier, as a bare adatom. On a flat face a lone one usually lies well above the solid, so the last ligand may leave more easily at a real step or island. A metal atom can also do so with one of the face's O, as at a kink, and in a further run with one halogen. Either can give etching, which may or may not be real. Where DFT's layers of a compound film's own elements, or of Al or Zn, gather into islands, atoms also pass straight between those and the solids, which can speed etching as well as growth, though a step's values are a lone adatom's. Other atoms first have to leave theirs.", "simulation": "Our own mean-field rate equations, with 15 sites a nm² and nothing fitted to measurements, ran from the clean face for up to 100 cycles. Residues can go on building up for thousands, so even a growth that isn't marked as still changing may later fall, or stop. By-products never return, one with a metal, Si or B but no C or H leaves no faster than its vapour pressure in that functional allows (where it isn't also a reactant, and the calculated solids and 100 Pa of O2 can make it up; RPBE's is often many powers of ten above the others', and can give false etching), and the face keeps its structure. In a cycle, residues stay on top and block the face, and a solid that their chemical potentials favour is only noted. The precursor was also run by itself, on the steps that all its cycles on this face share, and once more with its metal's carbides, nitrides, oxides and phosphides free to grow and one atomic layer of the film within reach. Any carbon of its own can also become graphite, with no barrier, in a third such run, and in no other. In those three its own O, and its N except on a nitride, are crowded as its other fragments are. No other solid has a surface of its own, so the model can miss the growth of an oxide that ends a real window. The cycles ended sooner only where they repeated exactly, or were very slow to integrate. Any others are marked as still changing if their deposit varied by over 5% plus 0.005 atoms a nm² in the last 30, unless they swing. A swing's mean can depend on the time steps. The metal and each calculated compound of the film's two elements can grow, with no barrier to nucleation or to mixing, though a bare metal atom reaches a compound only through its pure solid, and one atomic layer of the earlier film can react in each cycle, or in the whole of a reactant's run by itself. Many windows rest on that depth. Bare foreign adatoms that are under 1e-20 a site name no solid, unless the face also holds islands of them, or bare carbon chains.", "crowding": "A fragment's binding weakens as in DFT's layers of it, or of one with the same two or more atoms other than H, and steeply beyond the densest, which a small cell can make too sharp for a large ligand. Any other, and NH3, is raised by the layer's spreading pressure times its van der Waals footprint, and if it's volatile by at most its binding. Any attraction in DFT's layers is left out, unless single atoms gather into islands. A gas with a calculated vapour pressure counts as volatile above 1e-4 Pa, a sharp switch that can itself start or stop the growth. Only this cycle's own layers lend their curves, so another cycle on this face may crowd the same fragment differently. A molecule that may lie on top of the layer takes almost no room, so one that evaporates slowly can pile up past a layer. A metal complex's saddle is raised as its reactants are, and any other by the mean of its two sides. There are no hydrogen bonds between unlike species, so NH3 and H2O are hindered too much. In 5678 of our rev-vdW-DF2 calculations of a fragment or a saddle in a layer of another, made after this rule was chosen, the mean rise was 0.52 eV, and 0.80 eV by this rule, whose mean error was 0.50 eV (77% of the rises' mean size). 40% of those layers were of O, CO, Cl or F, and 75% on pure metals. A full layer can jam, since a step's products need their whole size in it, which can give a false lack of growth. Growth can be very sensitive to those sizes: making one residue 7% smaller cut one cycle's a hundredfold, and giving fragments that differ only in H their own sizes, in place of one, moved some onsets by over 200 K, in several functionals alike. The model also assumes that H crowds only H, that bare metal atoms crowd only each other, that a co-reactant's own O, N, halogen, Si, B, Al or Zn species crowd only each other (but for O beside a halide or oxide precursor), and that all the rest crowd each other. In DFT's layers those groups do crowd each other. The assumption stands in for a real layer's defects and for reactions on top of it, so the groups' amounts can add up to more than a real face holds. One further run has a single group. Where a layer was calculated in two cells, and its lone fragment binds more strongly in the wider one than in the narrower, that gain is left out, as is any smaller repulsion. Once off its Al, the alane's amine is crowded with the precursor's residues, on its own layer's curve, but is raised by at most its binding."}, "checks_against_measurements": ["This model missed our pass mark against published processes (70% of each outcome right, and temperatures within 50 K, better than guessing their median and 75% in order). So did an earlier version, whose cases guided its changes. It ran at its own doses, on flat faces, and is fitted to no case, but wasn't built blind to any. Growth counted, self-limited or not, at any temperature that the paper tried, unless one foreign solid stayed favoured. The figures are rev-vdW-DF2's. Its new cases are too few for a pass. Of 6 processes that grew the metal, it grew it in 3, but all of those are just old cases with one more dose. In 6 that grew an oxide or a nitride, it grew no metal, but nothing else either. For 7 precursors, its temperatures of decomposition were a mean 219 K from the published ones (42% of the absolute temperature; +162 K with its sign), or 120 K (23%; +40 K) if their carbon can become graphite, against 85 K for guessing their median. Many of the published ones are only upper bounds, and one is disputed. On the old cases, which are no test of the changes, it grew the metal in 19 of the 24 that did (RPBE in 4, and rev-vdW-DF2 in 2 if every adsorbate crowds every other), and wrongly in 3 of the 11 that didn't. It was off by 78 K (16%; +58 K) in 18 lowest reported temperatures of growth, against 47 K for guessing, and by 267 K (50%; +255 K) in 8 of decomposition, or 126 K (24%; +37 K) with graphite, against 86 K. Temperatures outside 50 to 650 °C count as those ends, and without graphite 9 of the 15 precursors didn't decompose below 650 °C. Most of the processes that grew the metal burn the ligands of Ru, Rh or Ir, and none confirms the model's growth from a chloride, or of a silicide or an aluminide.", "Against the tabulated enthalpies of 26 whole reactions of 12 precursors (halides, carbonyls and RuO₄), for each molecule of precursor, the mean absolute error was 1.57 eV (47% of the mean size) in rev-vdW-DF2, 1.59 (47%) in r²SCAN+rVV10, 1.94 (57%) in optB88-vdW and 1.76 (52%) in RPBE. Every one was too far uphill in every method, so the methods' spread doesn't show this error. VASP repeated three of them in all but RPBE, and was a further 0.05 to 0.36 eV uphill (2% to 13% of the error). In rev-vdW-DF2, 93 differences between them of over 0.3 eV (5.1 on average) were 15% off, and 95% had the right sign. So rev-vdW-DF2 missed our pass mark (0.5 eV and 15%). For 3 that burn two precursors' ligands, the mean absolute error was 5.53 eV (8.9% of the mean size) in rev-vdW-DF2, 4.46 (7.1%) in r²SCAN+rVV10, 5.67 (9.1%) in optB88-vdW and 4.88 (7.8%) in RPBE. So rev-vdW-DF2 missed our pass mark (the same).", "Against 15 barriers of small molecules on Ru, Rh, Ir and NiAl, derived from measurements (three are those of functionals that match molecular beams, one of them RPBE), the mean absolute error was 0.41 eV (46% of the mean size) in rev-vdW-DF2, 0.50 (55%) in r²SCAN+rVV10, 0.35 (39%) in optB88-vdW and 0.16 (18%) in RPBE. On average rev-vdW-DF2 put the 7 from the gas 0.56 eV (77%) too low, the 5 splittings on the surface 0.29 eV (31%) too low and the 3 recombinations 0.28 eV (22%) too high. In rev-vdW-DF2, 29 differences between them of over 0.2 eV (0.87 on average) were 58% off, and 86% had the right sign. So rev-vdW-DF2 missed our pass mark (0.2 eV and 25%, with differences under 50% off and 85% right in sign). RPBE met it. Trends between faces are barely tested. No measured case had a halogen, a precursor or a large ligand, or was on Mo or a silicide.", "Against 9 binding energies of H, O and small molecules on Ru, Rh and Ir, derived from measurements, the mean absolute error was 0.33 eV (29% of the mean size) in rev-vdW-DF2, 0.49 (43%) in r²SCAN+rVV10, 0.33 (29%) in optB88-vdW and 0.29 (25%) in RPBE. In rev-vdW-DF2, all of them were too strong. RPBE's error is mostly that of NH₃ and two alkanes, which it binds too weakly or not at all. In rev-vdW-DF2, 7 differences between them of over 0.2 eV (0.61 on average) were 25% off, and 100% had the right sign. So rev-vdW-DF2 missed our pass mark (0.2 eV and 25%, with differences under 50% off and 85% right in sign). Trends between faces are barely tested. No measured case had a halogen, a precursor or a large ligand, or was on Mo or a compound."], "this_network": {"fragments": 87, "steps": {"with a saddle": 130, "with no saddle on their lowest proposed path": 1, "with an estimated top": 3, "dropped, since a fragment of theirs falls apart by itself": 1}, "layers": 20}, "how_steps_are_given": "Each functional's list is the reaction energy and the barrier (electronic, in eV), and log10 of the rate constant per second at 200, 300 and 400 °C. All are for the bare face, and count from reactants that lie apart, so crowding changes them. A rate is the constant times each reactant's coverage, and a landing's is for one site at its dose's pressure. The bonds and the prefactor are rev-vdW-DF2's, and the prefactor goes with the electronic barrier at 300 °C. The lists of fastest steps rank only scissions, chosen transfers and desorption, and not additions or most other reverse steps, which may be faster.", "cycle": {"simulation": "rev-vdW-DF2's at 50 °C", "outcome": "the cycles deposit an excess of the co-reactant's metal, off the film's composition, with solid Al2O3 favoured; the co-reactant by itself, from the clean face, goes on depositing its own metal", "its last cycle's balance for each Ni atom, to two figures, without traces but with side reactions, which an endless supply of gas can make huge": "Ni(dmap)2(g) + 23000 AlH3(N(CH3)3)(g) → 0.99 NiAl3(s) + 23000 Al(s) + 1.4 AlH2(dmap)(g) + 0.64 Hdmap(g) + 23000 N(CH3)3(g) + 35000 H2(g)", "route": "One closed route along that cycle's net flows, for one unit of NiAl3. Others run beside it, so its net reaction needn't be the balance.", "net": {"reaction": "Ni(dmap)2(g) + 9/2 AlH3(N(CH3)3)(g) → NiAl3(s) + 3/2 AlH2(dmap)(g) + 1/2 Hdmap(g) + 9/2 N(CH3)3(g) + 5 H2(g)", "electronic energy, and free energy at 200, 300 and 400 °C with each gas at 1 bar, in eV": {"rev-vdW-DF2": [-3.54, -7.48, -8.24, -9.02], "r²SCAN+rVV10": [-3.32, -7.25, -8.02, -8.79], "optB88-vdW": [-2.84, -6.78, -7.54, -8.31], "RPBE": [-4.64, -8.57, -9.34, -10.11]}, "agreement": "The functionals agree on the sign at 300 °C, where they differ by up to 1.80 eV, or 22% of its mean size.", "by_other_methods": {"about": "Enthalpy at 298 K, partly from measurement. The gases and the solid's free atoms are in each method, in Gaussians, with rev-vdW-DF2's vibrations. The atoms condense by their elements' measured enthalpies of sublimation (CRC Handbook, 2000), and a compound forms from its elements in rev-vdW-DF2. It has no spin–orbit coupling, whose lowering of a heavy atom would put deposition further downhill. No rate or simulation uses it. Against the tabulated enthalpies of 12 reductions of gaseous halides and oxides by H₂, the mean absolute error was 0.46 eV (20% of the mean size) in ωB97M-V, 0.55 (23%) in ωB97M(2) and 0.35 (15%) in CCSD(T). So ωB97M-V missed our pass mark (0.5 eV and 15%). On the 26 reactions by which the slabs' methods were checked, the mean absolute error was 0.72 eV (21% of the mean size) in ωB97M-V, 0.85 (25%) in ωB97M(2) and 0.32 (9.4%) in CCSD(T). On the 3 that burn ligands, the mean absolute error was 1.68 eV (2.7% of the mean size) in ωB97M-V, 1.68 (2.7%) in ωB97M(2) and 0.32 (2.1%) in CCSD(T) (on the 1 that gave a value). No scored case had Rh or Ir. The double hybrid ωB97M(2) can break down on Ni and Co complexes: it gives 4.0 eV for Ni(CO)4 → Ni + 4 CO, over twice CCSD(T)'s 1.9. No scored case had Co.", "enthalpy_at_25_°C_eV": {"CCSD(T)": -2.74, "ωB97M-V": -3.27, "ωB97M(2)": -2.3}}}, "doses": [{"dose": "Ni(dmap)2", "sum": "Ni(dmap)2(g) + 1/2 AlH* → 1/2 Al(dmap)* + Ni(dmap)* + 1/2 Hdmap(g)", "steps": [{"step": "Ni(dmap)2(g) → Ni(dmap)2*", "rev-vdW-DF2": [-2.03, 0.0, 3.7, 3.7, 3.6], "r²SCAN+rVV10": [-2.5, 0.0, 3.7, 3.7, 3.6], "optB88-vdW": [-2.34, 0.0, 3.7, 3.7, 3.6], "RPBE": [-0.29, 0.0, 1.4, 1.1, 0.9]}, {"step": "AlH(dmap)* → Al(dmap)* + H*", "times": "1/2", "rev-vdW-DF2": [-0.01, 0.2, 11.9, 12.3, 12.5], "r²SCAN+rVV10": [-0.15, 0.1, 13.0, 13.1, 13.1], "optB88-vdW": [0.12, 0.32, 10.7, 11.3, 11.7], "RPBE": [-0.28, 0.0, 13.0, 13.1, 13.1], "bonds_at_the_saddle": "Al–H 2.55 Å", "log10_prefactor": 14.1}, {"step": "Ni(dmap)2* + H* → Ni(dmap)* + Hdmap*", "note": "Its top isn't a converged saddle, but is held where a learned potential's was.", "rev-vdW-DF2": [-0.63, 0.47, 9.6, 10.4, 10.9], "r²SCAN+rVV10": [-0.05, 1.07, 3.1, 5.0, 6.4], "optB88-vdW": [-0.51, 0.57, 8.5, 9.4, 10.1], "RPBE": [-0.94, 0.54, 8.9, 9.8, 10.4], "log10_prefactor": 14.5}, {"step": "Hdmap* → dmap* + H*", "times": "1/2", "rev-vdW-DF2": [-0.75, 0.32, 10.1, 10.4, 10.7], "r²SCAN+rVV10": [-0.92, 0.3, 10.3, 10.6, 10.8], "optB88-vdW": [-0.78, 0.33, 10.0, 10.3, 10.6], "RPBE": [-0.14, 0.81, 4.9, 6.1, 7.0], "bonds_at_the_saddle": "O–H 1.31 Å", "log10_prefactor": 13.2}, {"step": "Hdmap* → Hdmap(g)", "times": "1/2", "rev-vdW-DF2": [1.1, 1.1, 6.5, 8.4, 9.7], "r²SCAN+rVV10": [1.21, 1.21, 5.3, 7.4, 8.8], "optB88-vdW": [1.22, 1.22, 5.2, 7.3, 8.8], "RPBE": [0.12, 0.12, 13.0, 13.1, 13.1], "log10_prefactor": 18.0}, {"step": "AlH* + dmap* → AlH(dmap)*", "times": "1/2", "rev-vdW-DF2": [-0.9, 0.75, 5.4, 6.7, 7.7], "r²SCAN+rVV10": [-0.93, 0.8, 4.8, 6.3, 7.3], "optB88-vdW": [-0.91, 5.5, 6.8, 7.8], "RPBE": [-1.15, 0.51, 8.0, 8.9, 9.5], "bonds_at_the_saddle": "Al–N 3.39 Å", "log10_prefactor": 13.3}]}, {"dose": "AlH3(N(CH3)3)", "sum": "9/2 AlH3(N(CH3)3)(g) + 1/2 Al(dmap)* + Ni(dmap)* → NiAl3(s) + 3/2 AlH2(dmap)(g) + 1/2 AlH* + 9/2 N(CH3)3(g) + 5 H2(g)", "steps": [{"step": "AlH3(N(CH3)3)(g) → AlH3(N(CH3)3)*", "times": "9/2", "rev-vdW-DF2": [-1.94, 0.0, 4.9, 4.9, 4.9], "r²SCAN+rVV10": [-2.34, 0.0, 4.9, 4.9, 4.9], "optB88-vdW": [-1.83, 0.0, 4.9, 4.9, 4.9], "RPBE": [-1.05, 0.0, 4.9, 4.9, 4.9]}, {"step": "Ni(dmap)* → Ni* + dmap*", "rev-vdW-DF2": [0.48, 0.83, 4.9, 6.4, 7.4], "r²SCAN+rVV10": [0.64, 0.94, 3.7, 5.4, 6.6], "optB88-vdW": [0.46, 0.81, 5.1, 6.5, 7.5], "RPBE": [0.75, 0.94, 3.7, 5.4, 6.6], "bonds_at_the_saddle": "Ni–N 2.71 Å", "log10_prefactor": 13.7}, {"step": "AlH3(N(CH3)3)* → AlH2(N(CH3)3)* + H*", "times": "9/2", "rev-vdW-DF2": [-0.12, 0.1, 12.4, 12.6, 12.7], "r²SCAN+rVV10": [-0.17, 0.09, 12.5, 12.7, 12.8], "optB88-vdW": [-0.08, 0.12, 12.2, 12.4, 12.5], "RPBE": [-0.11, 0.1, 12.4, 12.5, 12.6], "bonds_at_the_saddle": "Al–H 2.33 Å", "log10_prefactor": 13.4}, {"step": "AlH2(N(CH3)3)* → AlH(N(CH3)3)* + H*", "times": "9/2", "rev-vdW-DF2": [-0.03, 0.16, 11.9, 12.1, 12.3], "r²SCAN+rVV10": [-0.09, 0.15, 12.0, 12.3, 12.4], "optB88-vdW": [0.01, 0.19, 11.6, 11.9, 12.1], "RPBE": [-0.03, 0.16, 11.9, 12.2, 12.3], "bonds_at_the_saddle": "Al–H 2.59 Å", "log10_prefactor": 13.5}, {"step": "AlH(N(CH3)3)* → AlH* + N(CH3)3*", "times": "9/2", "rev-vdW-DF2": [0.06, 0.64, 7.0, 8.1, 8.9], "r²SCAN+rVV10": [0.11, 0.76, 5.7, 7.1, 8.0], "optB88-vdW": [0.04, 0.61, 7.3, 8.4, 9.1], "RPBE": [0.22, 0.49, 8.6, 9.4, 10.0], "bonds_at_the_saddle": "Al–N 3.53 Å", "log10_prefactor": 13.7}, {"step": "AlH* + dmap* → AlH(dmap)*", "values": "as above"}, {"step": "N(CH3)3* → N(CH3)3(g)", "times": "9/2", "rev-vdW-DF2": [1.01, 1.01, 7.0, 8.6, 9.8], "r²SCAN+rVV10": [1.1, 1.1, 6.0, 7.8, 9.0], "optB88-vdW": [1.09, 1.09, 6.1, 7.9, 9.1], "RPBE": [0.15, 0.15, 13.0, 13.1, 13.1], "log10_prefactor": 17.5}, {"step": "AlH* → Al* + H*", "times": "3", "rev-vdW-DF2": [0.31, 0.59, 7.1, 8.2, 8.9], "r²SCAN+rVV10": [0.34, 0.68, 6.2, 7.4, 8.2], "optB88-vdW": [0.37, 0.63, 6.7, 7.8, 8.6], "RPBE": [0.43, 0.7, 5.9, 7.2, 8.1], "bonds_at_the_saddle": "Al–H 2.43 Å", "log10_prefactor": 13.3}, {"step": "Al(dmap)* + H* → AlH(dmap)*", "times": "1/2", "rev-vdW-DF2": [0.01, 0.21, 10.9, 11.3, 11.6], "r²SCAN+rVV10": [0.15, 0.25, 10.5, 10.9, 11.2], "optB88-vdW": [-0.12, 0.19, 11.2, 11.5, 11.8], "RPBE": [0.28, 0.28, 9.1, 9.8, 10.2], "bonds_at_the_saddle": "Al–H 2.55 Å", "log10_prefactor": 13.2}, {"step": "AlH(dmap)* + H* → AlH2(dmap)*", "times": "3/2", "rev-vdW-DF2": [0.23, 0.31, 9.4, 10.0, 10.4], "r²SCAN+rVV10": [0.28, 0.28, 10.0, 10.7, 11.1], "optB88-vdW": [0.21, 0.39, 8.6, 9.4, 9.9], "RPBE": [0.25, 0.39, 8.6, 9.3, 9.8], "bonds_at_the_saddle": "Al–H 2.40 Å", "log10_prefactor": 12.8}, {"step": "AlH2(dmap)* → AlH2(dmap)(g)", "times": "3/2", "rev-vdW-DF2": [2.17, 2.17, -4.3, -0.5, 2.2], "r²SCAN+rVV10": [2.51, 2.51, -7.9, -3.4, -0.3], "optB88-vdW": [2.17, 2.17, -4.3, -0.5, 2.2], "RPBE": [0.9, 0.9, 9.2, 10.7, 11.8], "log10_prefactor": 18.6}, {"step": "2 H* → H2*", "times": "5", "note": "Its top is the highest of several saddles.", "rev-vdW-DF2": [0.57, 0.78, 5.4, 6.9, 7.9], "r²SCAN+rVV10": [0.86, 0.87, 4.4, 6.1, 7.3], "optB88-vdW": [0.44, 0.78, 5.5, 7.0, 8.0], "RPBE": [0.36, 0.74, 5.8, 7.3, 8.3], "bonds_at_the_saddle": "H–H 1.26 Å", "log10_prefactor": 13.8}, {"step": "H2* → H2(g)", "times": "5", "rev-vdW-DF2": [0.04, 0.04, 11.8, 11.7, 11.6], "r²SCAN+rVV10": [0.04, 0.04, 11.8, 11.7, 11.6], "optB88-vdW": [0.05, 0.05, 11.6, 11.6, 11.5], "RPBE": [-0.01, 0.0, 12.3, 12.1, 11.9], "log10_prefactor": 12.0}, {"step": "Ni* → Ni(s)", "reaction_energy_eV": {"rev-vdW-DF2": -0.96, "r²SCAN+rVV10": -1.2, "optB88-vdW": -0.92, "RPBE": -0.87}}, {"step": "1/3 Ni(s) + Al* → 1/3 NiAl3(s)", "times": "3", "reaction_energy_eV": {"rev-vdW-DF2": -0.74, "optB88-vdW": -0.7, "RPBE": -0.86}}]}]}, "competing_reactions": {"fastest_steps_of_each_reactant_and_ligand": {"Ni(dmap)2*": [{"step": "Ni(dmap)2* + H* → Ni(dmap)* + Hdmap*", "values": "as above"}, {"step": "Ni(dmap)2* → Ni(dmap)* + dmap*", "note": "Its top is the highest of several saddles.", "rev-vdW-DF2": [-1.38, 4.5, 5.8, 6.8], "r²SCAN+rVV10": [-0.97, 1.1, 0.6, 2.6, 4.0], "optB88-vdW": [-1.29, 0.79, 3.9, 5.3, 6.3], "RPBE": [-1.08, 0.78, 4.0, 5.4, 6.5], "bonds_at_the_saddle": "Ni–O 1.93 Å", "log10_prefactor": 12.3}, {"step": "Ni(dmap)2* → Ni(CH3N(CH3)CH2C(CH3)O)(dmap)* + H*", "rev-vdW-DF2": [-0.59, 1.31, 0.3, 2.4, 4.0], "r²SCAN+rVV10": [-0.41, 1.27, 0.7, 2.8, 4.3], "optB88-vdW": [-0.4, 1.44, -1.0, 1.4, 3.1], "RPBE": [0.15, 1.71, -3.9, -1.0, 1.0], "bonds_at_the_saddle": "C–H 1.67 Å", "log10_prefactor": 14.0}, {"step": "Ni(dmap)2* → Ni(dmap)2(g)", "rev-vdW-DF2": [2.03, 2.03, -3.2, 0.3, 2.8], "r²SCAN+rVV10": [2.5, 2.5, -8.2, -3.8, -0.7], "optB88-vdW": [2.34, 2.34, -6.5, -2.4, 0.5], "RPBE": [0.29, 0.29, 13.0, 13.1, 13.1], "log10_prefactor": 18.2}], "AlH3(N(CH3)3)*": [{"step": "AlH3(N(CH3)3)* → AlH2(N(CH3)3)* + H*", "values": "as above"}, {"step": "AlH3(N(CH3)3)* → AlH3* + N(CH3)3*", "note": "Its top isn't a converged saddle, but is held where a learned potential's was.", "rev-vdW-DF2": [0.21, 6.3, 7.8, 8.8], "r²SCAN+rVV10": [0.3, 0.92, 5.3, 7.0, 8.1], "optB88-vdW": [0.16, 6.3, 7.8, 8.8], "RPBE": [0.38, 0.64, 8.3, 9.4, 10.2], "log10_prefactor": 15.0}, {"step": "AlH3(N(CH3)3)* → AlH3(N(CH3)3)(g)", "rev-vdW-DF2": [1.94, 1.94, -2.9, 0.6, 3.0], "r²SCAN+rVV10": [2.34, 2.34, -7.1, -2.9, 0.0], "optB88-vdW": [1.83, 1.83, -1.7, 1.6, 3.8], "RPBE": [1.05, 1.05, 6.6, 8.4, 9.6], "log10_prefactor": 17.7}], "dmap*": [{"step": "dmap* → CH3N(CH3)CH2C(CH3)O* + H*", "rev-vdW-DF2": [0.56, 1.2, 1.7, 3.6, 5.0], "r²SCAN+rVV10": [0.49, 1.2, 1.7, 3.7, 5.1], "optB88-vdW": [0.65, 1.3, 0.6, 2.8, 4.3], "RPBE": [0.83, 1.3, 0.6, 2.8, 4.3], "bonds_at_the_saddle": "C–H 1.73 Å", "log10_prefactor": 14.2}], "N(CH3)3*": [{"step": "N(CH3)3* → N(CH3)3(g)", "values": "as above"}, {"step": "N(CH3)3* → CH3N(CH2)CH3* + H*", "rev-vdW-DF2": [0.48, 1.29, 0.3, 2.4, 3.9], "r²SCAN+rVV10": [0.32, 1.23, 0.9, 2.9, 4.4], "optB88-vdW": [0.58, 1.41, -1.0, 1.4, 3.0], "RPBE": [0.74, 1.51, -2.1, 0.5, 2.3], "bonds_at_the_saddle": "C–H 1.55 Å", "log10_prefactor": 13.7}]}, "the_precursor_alone": {"about": "One dose and purge of the precursor on the clean face at 400 °C, in rev-vdW-DF2's simulation.", "gases_given_off_less_taken_up_per_nm2": {"CH3N(CH3)CH2C(CH3)O(g)": 17000, "Ni(dmap)2(g)": -16000, "Hdmap(g)": 15000, "H2(g)": 1200, "CH3NCH2(g)": 7.0, "CH3CCH(g)": 6.4}, "left_on_each_nm2": {"O*": 7.7, "C2*": 0.39}, "one_of_its_routes": "Ni(dmap)2(g) → Ni(s) + Hdmap(g) + CH3N(CH3)CH2C(CH3)O(g)", "steps": [{"step": "Ni(dmap)2(g) → Ni(dmap)2*", "values": "as above"}, {"step": "Ni(dmap)2* + H* → Ni(dmap)* + Hdmap*", "values": "as above"}, {"step": "Ni(dmap)* → Ni* + dmap*", "values": "as above"}, {"step": "Hdmap* → Hdmap(g)", "values": "as above"}, {"step": "dmap* → CH3N(CH3)CH2C(CH3)O* + H*", "values": "as above"}, {"step": "CH3N(CH3)CH2C(CH3)O* → CH3N(CH3)CH2C(CH3)O(g)", "rev-vdW-DF2": [1.59, 1.59, 4.2, 7.0, 8.9], "r²SCAN+rVV10": [1.77, 1.77, 2.3, 5.4, 7.6], "optB88-vdW": [6.0, 8.1], "RPBE": [-0.18, 0.0, 13.1, 13.1]}, {"step": "Ni* → Ni(s)", "values": "as above"}]}, "by_thermodynamics": {"about": "Each reactant's most favourable overall reaction by itself or with the film, whatever its rate, among the calculated solids and this network's gases, by rev-vdW-DF2's free energy at 300 °C.", "Ni(dmap)2": {"reaction": "59/6 NiAl(s) + Ni(dmap)2(g) → 13/6 Ni5Al3(s) + 2/3 Al2O3(s) + 2 AlN(s) + 4 C(s) + 6 CH4(g)", "electronic energy, and free energy at 200, 300 and 400 °C with each gas at 1 bar, in eV": {"rev-vdW-DF2": [-13.18, -16.65, -17.25, -17.84], "r²SCAN+rVV10": [-13.57, -17.03, -17.64, -18.23], "optB88-vdW": [-14.14, -17.61, -18.21, -18.8], "RPBE": [-12.12, -15.58, -16.19, -16.78]}, "agreement": "The functionals agree on the sign at 300 °C, where they differ by up to 2.02 eV, or 12% of its mean size."}, "AlH3(N(CH3)3)": {"reaction": "AlH3(N(CH3)3)(g) → AlN(s) + 3 CH4(g)", "electronic energy, and free energy at 200, 300 and 400 °C with each gas at 1 bar, in eV": {"rev-vdW-DF2": [-4.87, -5.97, -6.21, -6.44], "r²SCAN+rVV10": [-5.29, -6.39, -6.63, -6.86], "optB88-vdW": [-4.94, -6.04, -6.27, -6.5], "RPBE": [-4.98, -6.09, -6.32, -6.55]}, "agreement": "The functionals agree on the sign at 300 °C, where they differ by up to 0.42 eV, or 7% of its mean size."}}, "decomposition_in_the_gas": {"method": "Single points in Gaussian bases in our DFT code, on PBE0-D3(BJ) structures, for the single steps that a search with the learned potential OrbMol-v2 found likeliest. Saddles have transition-state theory's rates, and bonds that break without one a ceiling, from rejoining at every collision. The rates are for 10 Pa of the vapour in 100 Pa of N2, and are forward ones alone, so less is lost where the products rejoin. Surfaces, chains and routes of several steps aren't counted, and can be far faster. Against 5 measured rates of silanes' and aluminium alkyls' eliminations at high pressure, the rates were off by a mean factor of 18.1 in ωB97M-V, 19.8 in PBE0-D3(BJ) and 86.0 in r²SCAN-D4. As free-energy barriers, in ωB97M-V, 8 differences between them of over 0.2 eV (0.68 on average) were 29% off, and 100% had the right sign. So ωB97M-V missed our pass mark (tenfold, with differences under 50% off and 85% right in sign). No transition metal's rate was checked, nor the slowing at low pressure. These rates aren't in the simulation.", "Ni(dmap)2": {"fastest_at_400_°C": "Ni(dmap)2 → NiH(dmap) + CH3N(CH3)CH2C(CH3)O", "doubts": ["Some of these results are doubtful; see the notes after them."], "log10 of the calculated channels' forward rate per second at 200, 300 and 400 °C": {"ωB97M-V": [-4.7, -1.4, 0.9], "PBE0-D3(BJ)": [-3.3, -0.3, 1.9], "r²SCAN-D4": [-3.3, 0.2, 2.5], "ωB97M(2)": [-8.7, -3.2, 0.1], "CCSD(T)": [-6.8, -1.6, 0.8]}, "notes_on_the_results": {"doubts": ["The total lacks Ni(dmap)2 → Ni(dmap)(CH3) + CH3N(CH3)CH2CHO, which has no rate but may be faster.", "The fastest channel, Ni(dmap)2 → NiH(dmap) + CH3N(CH3)CH2C(CH3)O, needs a change of spin, so its real rate may be lower by many powers of ten.", "ωB97M-V's energy of Ni(dmap)2 → NiH(dmap) + CH3N(CH3)CH2C(CH3)O is 44 kJ/mol below CCSD(T)'s 293 (both electronic), so the main value is unsure.", "The energy of Ni(dmap)2 → NiH(dmap) + CH3N(CH3)CH2C(CH3)O by ωB97M(2) lies 49 kJ/mol outside the other functionals' 243 to 262 (all electronic). Either side may be wrong."]}}, "AlH3(N(CH3)3)": {"fastest_at_400_°C": "AlH3(N(CH3)3) → AlH3 + N(CH3)3", "log10 of a ceiling on the calculated channels' forward rate per second at 200, 300 and 400 °C": {"ωB97M-V": [2.3, 4.2, 5.3], "PBE0-D3(BJ)": [2.3, 4.2, 5.3], "r²SCAN-D4": [2.0, 4.1, 5.2], "ωB97M(2)": [2.2, 4.2, 5.3], "CCSD(T)": [2.1, 4.1, 5.3]}}}}, "simulated_growth": {"about": "Simulated every 25 °C. Growth is the metal's atoms a nm² in the last cycle, and counts from 0.15. It's unlimited, as in chemical vapour deposition, if it's over 30 or if a dose of the precursor by itself still deposits over a quarter as much after 200 to 1,900 s of it, on the shared steps, which lack any traps or routes that this cycle's add. That deposit may then still be changing, by tenfold or more. What one reactant deposits otherwise is named at about that share, and etching is a net loss of the metal. Such rates assume an endless supply of gas. Self-limited growth needn't be saturated, since the cycle may clear the residues that stop a reactant by itself. A window is where growth is self-limited, the metal's share of the deposit is within 9 at.% of the film's, the precursor doesn't go on depositing with its residues, and no foreign solid is named. One is named only if it's favoured at the end of every dose (in unlimited growth, of the precursor's), among the elements and the incomplete set of compounds, nearly all binary, that were calculated. The face also has to hold over one atom a nm² of each of its foreign elements, even if only in whole ligands, so a solid may be favoured within a window too. Of several, the one that gains most for each of its atoms is named, though another may be more stable. All four functionals put every checked deposition from a halide, a carbonyl or RuO4 too far uphill, by about half of its enthalpy's mean size, so a lack of growth, or etching, may be false even where they agree.", "doubt": "Any metal from the precursor by itself grows at this compound face's rates, though it would soon cover the face, so such growth may be false. The precursor's carbon has no sink in the model's main runs, so any that stays shuts the face, and limits the growth by assumption. A lack of deposition by the precursor alone, or a window's upper end, is therefore no sign that it's stable. In the other limit, if its carbon can also become graphite with no barrier, which may be too easy, the precursor alone first goes on depositing at 75 °C in rev-vdW-DF2. Only bare C atoms and chains become graphite, so any other fragments can jam the face, and delay that by over 100 K.", "rev-vdW-DF2": {"outcomes": {"50 °C": "the cycles deposit an excess of the co-reactant's metal, off the film's composition, with solid Al2O3 favoured; the co-reactant by itself, from the clean face, goes on depositing its own metal", "75 °C": "the cycles deposit an excess of the co-reactant's metal, off the film's composition, with solid AlN favoured; the co-reactant by itself, from the clean face, goes on depositing its own metal", "100 °C": "unlimited growth, off the film's composition, with solid AlN favoured; the co-reactant by itself, from the clean face, goes on depositing its own metal", "125 °C": "the cycles deposit an excess of the co-reactant's metal, off the film's composition, with solid Al2O3 favoured; the co-reactant by itself, from the clean face, goes on depositing its own metal", "150 to 225 °C": "unlimited growth, off the film's composition, with solid Al2O3 favoured; the co-reactant by itself, from the clean face, goes on depositing its own metal", "275 to 450 °C": "unlimited growth, off the film's composition, with solid C favoured; a dose converts or removes nearly all of the main solid within reach, so the amounts may depend on that assumed depth; the co-reactant by itself, from the clean face, goes on depositing its own metal", "475 to 600 °C": "unlimited growth, off the film's composition, with solid Al2O3 favoured; a dose converts or removes nearly all of the main solid within reach, so the amounts may depend on that assumed depth; the co-reactant by itself, from the clean face, goes on depositing its own metal"}, "°C": [100, 150, 200, 300, 350, 400], "Al in a cycle": [1400000, 14000000, 13000000, 12000000, 12000000, 11000000, 11000000], "atoms from AlH3(N(CH3)3) alone, in one dose after a long exposure of the clean face": [1400000, 14000000, 13000000, 12000000, 12000000, 11000000, 11000000], "still_changing_in_the_last_cycle": "125 to 275 °C", "C left in broken ligands by its first dose": [0, 5.5, 4.1, 3.5]}, "r²SCAN+rVV10": {"°C": [100, 150, 200, 300, 350, 400], "Ni in a cycle": [0.0082, 1.2], "Al in a cycle": [18, 510, 8900, 95000, 690000, 3800000], "Ni from the precursor alone, with no sink for its carbon": [0, 0, 0], "atoms from AlH3(N(CH3)3) alone, in one dose after a long exposure of the clean face": [0.6, 18, 510, 8900, 95000, 690000, 11000000], "still_changing_in_the_last_cycle": "175 to 350 °C", "C left in broken ligands by its first dose": [0.0052, 9.4], "at_100_°C_where_the_cycles_give_no_growth": {"most_limiting_step": "None was confirmed. Making Ni(dmap)2* + H* → Ni(dmap)* + Hdmap* ten times faster both ways raises the growth a few cycles later from 0.0083 to 0.25, the most of 19 tried that pile up no residue, but that gain fades. Over the last 20 of 200 more cycles the mean growth is 0.0018 with that haste, and 0.0081 without. No other step was followed so long."}}, "optB88-vdW": {"°C": [100, 150, 200, 300, 350, 400], "Ni in a cycle": [3.3], "Al in a cycle": [1000000, 8300000, 13000000, 12000000, 12000000, 11000000, 11000000], "atoms from AlH3(N(CH3)3) alone, in one dose after a long exposure of the clean face": [1000000, 8300000, 13000000, 12000000, 12000000, 11000000, 11000000], "still_changing_in_the_last_cycle": "275 °C", "C left in broken ligands by its first dose": [0, 0.87, 5.7]}, "RPBE": {"°C": [100, 150, 200, 300, 350, 400], "Ni in a cycle": [0, 0, 0, 0, 0, 0, 0], "Al in a cycle": [460000, 3700000, 12000000, 12000000, 12000000, 11000000, 11000000], "Ni from the precursor alone, with no sink for its carbon": [0, 0, 0, 0, 0, 0, 0], "Ni from the precursor alone, if its residues can form solids, and its carbon graphite, with no barrier": [0, 0, 0, 0, 0, 0, 0], "atoms from AlH3(N(CH3)3) alone, in one dose after a long exposure of the clean face": [460000, 3700000, 12000000, 12000000, 12000000, 11000000, 11000000], "C left in broken ligands by its first dose": [0, 0, 0, 0, 0, 0, 0]}, "rev-vdW-DF2, if every adsorbate crowds every other": {"50 to 150 °C": "the cycles deposit an excess of the co-reactant's metal; the co-reactant by itself, from the clean face, goes on depositing its own metal", "175 to 200 °C": "the cycles deposit an excess of the co-reactant's metal, with solid Al2O3 favoured; the co-reactant by itself, from the clean face, goes on depositing its own metal", "225 to 650 °C": "the cycles deposit an excess of the co-reactant's metal; the co-reactant by itself, from the clean face, goes on depositing its own metal"}}, "one_simulated_cycle": {"about": "Cycle 100 of rev-vdW-DF2's simulation at 50 °C, on each nm². Only the largest amounts are given.", "doses": [{"dose": "Ni(dmap)2", "gases_given_off_less_taken_up": {"Ni(dmap)2(g)": -2.1, "Hdmap(g)": 1.4, "AlH2(dmap)(g)": 0.053, "H2(g)": 0.0058, "CH3N(CH3)CH2C(CH3)O(g)": 0.0058}, "left_after_its_purge": {"Al*": 13, "Al(dmap)*": 2.6, "Ni(dmap)*": 2.0, "dmap*": 0.59, "O*": 0.072}, "change_in_solids": {"Al(s)": 0.35, "NiAl3(s)": 0.11}}, {"dose": "AlH3(N(CH3)3)", "gases_given_off_less_taken_up": {"H2(g)": 75000, "N(CH3)3(g)": 50000, "AlH3(N(CH3)3)(g)": -50000, "AlH2(dmap)(g)": 2.9, "Hdmap(g)": 0.024}, "left_after_its_purge": {"Al*": 13, "Al(dmap)*": 2.1, "AlH*": 1.2, "dmap*": 0.25, "H*": 0.21, "O*": 0.073}, "change_in_solids": {"Al(s)": 50000, "NiAl3(s)": 2.0}}]}, "simulated_window_up_to_400_°C": {"rev-vdW-DF2": "none", "r²SCAN+rVV10": "none", "optB88-vdW": "none", "RPBE": "none", "agreement": "No functional has one.", "rev-vdW-DF2, if every adsorbate crowds every other": "none"}}